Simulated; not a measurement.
{"step": "AlI3* → AlI2* + I*", "covered_by": "Al*, 16 in the cell, or 15.8 a nm²", "face": "RhAl(110)", "about": "Part of a network of reactions for the thermal atomic layer deposition of RhAl on itself. The slab was cut from the crystal at rev-vdW-DF2's lattice (a = 2.990 Å), and is 6.4 Å thick, with its lowest 50% of atoms held and Al and Rh outermost. In rev-vdW-DF2 it had the lowest surface energy of 8 endings of 5 low-index faces that aren't polar, each in its smallest cell, at chemical potentials midway between those of the film's equilibria with its two neighbouring solids. In rev-vdW-DF2's tests of this slab with Cl, CO and an adatom, a finer k-mesh than the energies' moved an energy of adsorption by up to 0.04 eV (2.3%), a wider cell (where the site was the same) by 0.009 eV (0.5%), and more held layers by 0.06 eV (3.7%), where the percentages are of those energies' mean size.", "method": "Plane-wave PAW DFT in our DFT code. rev-vdW-DF2 made the structures and vibrations, from starts that learned potentials proposed, and r²SCAN+rVV10, optB88-vdW and RPBE are single points on those structures. optB88-vdW is close kin to rev-vdW-DF2, so their agreement shows little. RPBE has no dispersion, so it binds large fragments too weakly, to the slab and to each other. A star marks what is adsorbed. Energies are electronic, with no zero-point energy unless they say so. PET-MAD ran with D3 dispersion. The slab is Al32Rh32, with its lowest 32 atoms held, in a cell of 1.01 nm² by 25 Å, with a dipole correction. Its k-mesh is 2×2 shifted for structures and 3×3 for energies, which are extrapolated from a Gaussian smearing of 0.2 eV. Each energy had a search for lower electronic states. rev-vdW-DF2's also tested for a magnet, and the other methods have spin only where it found one. In a bond or a structure the slab's atoms are marked (s) and the layer's (l), and z is from the slab's highest atom under the layer alone. Atoms count as bonded within 1.22 times the sum of their covalent radii plus 0.1 Å, and hollows of different stacking aren't told apart. Wavenumbers are with the slab held still, so by the reduced mass the stretch of a bond to one of its atoms is too low, by up to about half where that atom is much the lighter. The layer is held still too, so the stretch of a heavy atom's bond to one of its light atoms can be several times too low. The layer serves as the surface. Its atoms stay near their places in the lowest arrangement found in which all touch the slab, and none of the slab's moves by over about 1.8 Å. Each energy is taken against that layer alone. Whatever the equation names is added to the whole layer. Whether such a layer would form, or last at a process's temperature, isn't tested here. Each reactant and product is at its lowest found, in a cell of its own with the whole layer.", "the_layer_alone_in_rev-vdW-DF2": {"copies_by_their_bonds": {"Al to 1 Al and 1 Rh": 4, "Al to 1 Al and 2 Rh": 4, "Al to 2 Al and 1 Rh": 4, "Al to 2 Al": 2, "Al to 2 Al and 2 Rh": 2}, "contacts_of_bonding_length_between_copies": {"Al–Al": 48}}, "search": "The learned potential PET-MAD began 18 scans and 40 guesses with the bonds half made, and refined the lowest. DFT tried 3 of its lowest paths, and a lower one may exist. Moves between sites are taken to be faster than the step.", "known_errors": ["Against 15 barriers of small molecules on Ru, Rh, Ir and NiAl, derived from measurements (three are those of functionals that match molecular beams, one of them RPBE), the mean absolute error was 0.41 eV (46% of the mean size) in rev-vdW-DF2, 0.50 (55%) in r²SCAN+rVV10, 0.35 (39%) in optB88-vdW and 0.16 (18%) in RPBE. On average rev-vdW-DF2 put the 7 from the gas 0.56 eV (77%) too low, the 5 splittings on the surface 0.29 eV (31%) too low and the 3 recombinations 0.28 eV (22%) too high. In rev-vdW-DF2, 29 differences between them of over 0.2 eV (0.87 on average) were 58% off, and 86% had the right sign. So rev-vdW-DF2 missed our pass mark (0.2 eV and 25%, with differences under 50% off and 85% right in sign). RPBE met it. Trends between faces are barely tested. No measured case had a halogen, a precursor or a large ligand, or was on Mo or a silicide.", "In all 26 whole reactions that were checked against tabulated enthalpies (of metal halides, carbonyls and RuO₄), all four methods put the way from the gaseous precursor to the film too far uphill, by a mean 1.6 to 1.9 eV a molecule (47% to 57% of the mean size). Their spread doesn't show this error, and how it's shared among the steps is unknown.", "That check is of clean faces. Among spectators only two values were checked, water's binding among O on Ru and CO's barrier to burning among O on Rh (with 0.44 of a layer, against the measured 0.5), and the mean absolute error was 0.18 eV (20% of the mean size) in rev-vdW-DF2, 0.33 (37%) in r²SCAN+rVV10, 0.18 (21%) in optB88-vdW and 0.27 (30%) in RPBE. These are too few for a pass.", "A lower arrangement may exist. A fragment that is no step's reactant has seldom had such a start.", "Of 161 random states and tops on covered faces, a search twice as long from another seed found one lower by over 0.1 eV for 29 (18%), by 1.12 eV at most, and only a higher one for 25. It found one for 1 of the 2 that had none.", "In 14 random cases with no spin in the narrower cells, VASP's r²SCAN+rVV10 gave the saddles' heights over their two ends within 0.008 eV of this program's on average (1.0% of their mean size), and 0.04 eV at worst."], "outcome": "The top is a saddle that was converged on DFT's forces, with a negative curvature along its mode. DFT relaxations from its two sides gave the structures before and after it. Those could stop at 0.05 eV/Å, so either may be a shelf and no true minimum.", "top_above_the_reactants_eV": {"covered": {"rev-vdW-DF2": 0.15, "r²SCAN+rVV10": 0.03, "optB88-vdW": 0.15, "RPBE": 0.12, "range": "0.12 eV, 107% of their mean size (0.12 eV without RPBE)"}}, "top_above_the_free_molecule_eV": {"covered": {"rev-vdW-DF2": -2.27, "r²SCAN+rVV10": -1.99, "optB88-vdW": -2.4, "RPBE": -1.22, "range": "1.18 eV, 60% of their mean size (0.41 eV without RPBE)", "signs": "agree"}}, "rates": {"about": "By transition-state theory, at kT/h over the highest in free energy of the top and the two sides, with no tunnelling, diffusion or count of equivalent paths. Where two fragments meet, a constant is per site, and is to be multiplied by both coverages. The adsorbate's atoms vibrate harmonically on a rigid slab, with imaginary modes and those under 50 cm⁻¹ raised to that, which understates the entropy of what is loosely bound. They leave out the layer's own vibrations and the entropy of its arrangements. The products apart have no energy here, so no rise to them is counted.", "°C": [200, 300, 400], "forward": {"rev-vdW-DF2_zero_point_change_to_the_top_eV": 0.0, "rev-vdW-DF2_prefactor_over_the_top_at_300_°C_per_s": "2.1e+12", "log10_rate_constant_per_s": {"rev-vdW-DF2": [10.7, 11.0, 11.2], "r²SCAN+rVV10": [12.0, 12.1, 12.1], "optB88-vdW": [10.7, 11.0, 11.2], "RPBE": [11.0, 11.2, 11.4], "range": [1.3, 1.1, 0.9], "range_without_RPBE": [1.3, 1.1, 0.9]}}, "from_the_gas": {"about": "Of an ideal gas that is trapped at every collision, and then either leaves or takes this step, on 15 sites a nm².", "collisions_per_site_and_s_at_10_Pa": [4000.0, 3600.0, 3400.0], "log10_chance_per_collision": {"rev-vdW-DF2": [0.0, 0.0, 0.0], "r²SCAN+rVV10": [0.0, 0.0, 0.0], "optB88-vdW": [0.0, 0.0, 0.0], "RPBE": [0.0, 0.0, 0.0], "range": [0.0, 0.0, 0.0], "range_without_RPBE": [0.0, 0.0, 0.0]}}}, "in_rev-vdW-DF2": {"apart": {"AlI3*": "Al to 4 Al; I to 1 Al (×3)"}, "along_the_path": {"before": {"eV_against_the_top_on_the_structures_mesh": -0.05, "parting_Al1–I4_Å": 2.8, "bonded": "Al to 3 Al; I to 1 Al (×2)"}, "top": {"eV_against_the_top_on_the_structures_mesh": 0.0, "parting_Al1–I4_Å": 3.39, "bonded": "Al to 3 Al; I to 1 Al (×2)"}, "after": {"eV_against_the_top_on_the_structures_mesh": -0.08, "parting_Al1–I4_Å": 4.67, "bonded": "Al to 4 Al; I to 1 Al (×2)"}}, "at_the_top": {"bonds_to_the_slab_Å": {"Al1–Al(l)": [2.65, 2.83, 2.87], "I2–Al(l)": [2.67], "I4–Al(l)": [2.58]}, "own_bonds_Å": {"Al1–I2": 2.86, "Al1–I3": 2.54}, "bader_charge_e": -1.16, "bader_charges_e": {"Al1": 0.9, "I2": -0.69, "I3": -0.68, "I4": -0.69}, "work_function_eV": {"the_layer_alone": 4.21, "with_it": 4.96}, "wavenumbers_cm-1": "30i 21 27 29 41 59 68 92 105 129 173 349", "structure_Å": "Al1 0.00 0.00 4.35; I2 0.41 -2.50 5.68; I3 0.79 1.61 6.16; I4 -3.05 -0.41 5.77; Al(l) -0.77 -0.85 1.97; Al(l) 2.09 -0.75 2.60; Al(l) -1.17 1.81 2.46; Al(l) 0.37 -3.21 3.10; Al(l) -3.24 -1.05 3.28"}}, "notes": ["On the clean face's lowest proposed path DFT found no saddle, as it only falls towards the products, so there is no top to compare."], "doubts": ["Some of these results are doubtful; see the notes after them."], "notes_on_the_results": {"doubts": ["AlI3* moves distant atoms of the slab or the layer by up to 0.52 Å, so its energy may include a change of the face itself.", "In rev-vdW-DF2 3 of 4 starts of AlI3* on the clean face didn't stay as they were. The lowest of those became AlI2* + I*, 0.26 eV below the given state, which may be short-lived.", "On PET-MAD 93 of 112 starts of AlI3* on the clean face broke up, so it may split as it lands. Its state is only the lowest that stayed whole.", "The top moves distant atoms of the slab or the layer by up to 0.95 Å, so its energy may include a change of the face itself."]}, "run_times": ["a search for a fragment's layers with the learned potential PET-MAD (84 atoms): 952 s on 16 vCPUs (AMD EPYC).", "anneals by molecular dynamics, and relaxations with a learned potential, and not DFT (80 atoms): 127 s on one shared H100.", "relaxations with a learned potential, and not DFT (80 atoms): 1 s on one shared H100.", "rev-vdW-DF2 relaxation of a slab in our DFT code, 3 runs (80 atoms): 39 to 72 s each on 16 vCPUs (AMD EPYC, Intel Xeon).", "rev-vdW-DF2 single point on a slab in our DFT code, with a search for lower electronic states, 4 runs (80 to 84 atoms): 18 to 301 s each on 16 vCPUs (AMD EPYC, Intel Xeon).", "a search for a fragment's poses with the learned potential PET-MAD (84 atoms): 924 s on 16 vCPUs (AMD EPYC).", "a search for a step's saddles with the learned potential PET-MAD (84 atoms): 1,377 s on 16 vCPUs (Intel Xeon).", "rev-vdW-DF2 search for a saddle and its ends in our DFT code, with the learned potential PET-MAD choosing the steps (84 atoms): 1,035 s on 16 vCPUs (Intel Xeon).", "r²SCAN+rVV10 single point on a slab in our DFT code, with a search for lower electronic states, 2 runs (80 to 84 atoms): 91 to 144 s each on 16 vCPUs (AMD EPYC, Intel Xeon).", "optB88-vdW single point on a slab in our DFT code, with a search for lower electronic states, 2 runs (80 to 84 atoms): 44 to 45 s each on 16 vCPUs (Intel Xeon).", "RPBE single point on a slab in our DFT code, with a search for lower electronic states, 2 runs (80 to 84 atoms): 37 to 141 s each on 16 vCPUs (Intel Xeon).", "rev-vdW-DF2 force constants of an adsorbate by finite differences in our DFT code (84 atoms): 203 s on 16 vCPUs (AMD EPYC)."]}